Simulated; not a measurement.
{"formula": "Ba4AuSb2", "space_group": "R-3m", "property": "relaxed structure and formation energy", "method": {"name": "r²SCAN+rVV10", "program": "dft"}, "notes": ["A learned potential took the relaxation's first steps, and DFT finished it. No distortion of lower symmetry was looked for, except any that an order of spins or orbitals brings, so the crystal may be unstable against one.", "The values with spin–orbit coupling rest on a further run, with no atom moved. All the others leave it out.", "The hull is built from a list of measured and predicted phases of these elements, in the same method. Most of those were relaxed by a learned potential and then loosely by DFT, which in a few left the potential's cell as it was.", "In our tests the cohesive energies of 22 transition metals missed by 0.4 eV per atom on average, and a compound carries its elements' errors in proportion.", "The states at the Fermi level are averaged over about 0.1 eV.", "A label such as Ba1 counts that element's sites, in the structure's order.", "The formation energy is relative to bcc Ba, fcc Au and rhombohedral Sb.", "Our list of phases has no other structure of this formula, so none was compared."], "structure": {"cell": {"a": 5.803, "c": 28.489}, "sites": [["Ba", "6c", 0, 0, 0.1214], ["Ba", "6c", 0, 0, 0.3712], ["Au", "3a", 0, 0, 0], ["Sb", "6c", 0, 0, 0.2464]], "relaxed_in": "r²SCAN+rVV10", "before_relaxation": {"source": "a calculated one from the Alexandria database", "space_group": "R-3m", "cell": {"a": 5.885, "c": 28.913}, "sites": [["Ba", "6c", 0, 0, 0.1213], ["Ba", "6c", 0, 0, 0.3708], ["Au", "3a", 0, 0, 0], ["Sb", "6c", 0, 0, 0.2458]]}}, "values": {"formation_energy_eV_per_atom": -1.103, "energy_above_hull_meV_per_atom": 50, "cohesive_energy_eV_per_atom": 3.72, "band_gap_eV": 0.0, "states_at_fermi_level_per_eV_per_atom": 0.57, "unenhanced_sommerfeld_coefficient_mJ_per_K2_per_mol_of_atoms": 1.34, "density_g_per_cm3": 5.93, "volume_Å3_per_atom": 39.57, "magnetic_order": "none", "list_of_orders": [{"order": "parallel spins", "energy_meV_per_magnetic_atom": -7.6}, {"order": "no moments", "energy_meV_per_magnetic_atom": 0}], "formation_energy_with_spin_orbit_eV_per_atom": -1.097, "band_gap_with_spin_orbit_eV": 0.0, "states_at_fermi_level_with_spin_orbit_per_eV_per_atom": 0.67, "dimensions_of_bonding": 3, "is_polar": false, "nearest_neighbours_Å": {"Ba–Au": 3.46, "Ba–Sb": 3.49}, "neighbours": {"Ba1": "1 Au at 3.46 Å, 4 Sb (3 at 3.49 and 1 at 3.56 Å) and 6 Ba (3 at 4.11 and 3 at 4.23 Å)", "Ba2": "3 Au at 3.52 Å, 4 Sb (1 at 3.56 and 3 at 3.63 Å) and 6 Ba (3 at 3.98 and 3 at 4.11 Å)", "Au": "8 Ba (2 at 3.46 and 6 at 3.52 Å) [cube]", "Sb": "8 Ba (3 at 3.49, 2 at 3.56 and 3 at 3.63 Å)"}, "lowest_mixture_of_other_formulas": [{"formula": "Ba5AuSb3", "space_group": "P6_3/mcm", "share_of_atoms": 0.429, "formation_energy_eV_per_atom": -1.232, "structure_is_from": "our own calculations"}, {"formula": "Ba5Sb3", "space_group": "P6_3/mcm", "share_of_atoms": 0.381, "formation_energy_eV_per_atom": -1.262, "structure_is_from": "the Materials Project"}, {"formula": "BaAu", "space_group": "Pnma", "share_of_atoms": 0.191, "formation_energy_eV_per_atom": -0.756, "structure_is_from": "the Materials Project"}], "energy_above_that_mixture_meV_per_atom": 50}, "notes_on_the_results": {"notes": ["This is the lowest state found from seven collinear starts. The list's distances and energies, per Au, are from rougher runs with fewer k-points, on the structure relaxed from parallel spins. With the two compared states relaxed and with the full k-points, the lowest of them loses its moments."], "on_the_method": {"known_error": "On compounds with a large volume per atom in our tests, it missed measured formation enthalpies by 0.06 eV per atom and volumes by 1.7% on average. Its competing phases and elements may have used any of our builds. Put on one zero, their energies agreed within 0.13 meV per atom in nine of ten, but about one magnetic run in fifty ended in another state."}}, "run_times": {"relaxation_and_ground_state": ["The learned potential PET-MAD, first guess at the structure, which DFT may not use (7 atoms): 9 s on 4 vCPUs (AMD EPYC).", "r²SCAN+rVV10 single point, 8 runs (7 atoms): from 9 s (108 k-points, light settings) to 58 s (108 k-points, spin-polarised, light settings) on 4 vCPUs (AMD EPYC), summing to 2.8 min.", "r²SCAN+rVV10 single point, 2 runs (14 atoms, 98 k-points, spin-polarised, light settings): 13 to 32 s each on 16 vCPUs (AMD EPYC).", "r²SCAN+rVV10 relaxation, 4 runs (7 atoms): from 12 s (392 k-points, 4 steps) to 28 s (392 k-points, spin-polarised, 4 steps) on 16 vCPUs (AMD EPYC), summing to 81 s.", "r²SCAN+rVV10 single point with band energies (7 atoms, 196 k-points, bands at 98 k-points): 11 s on 16 vCPUs (AMD EPYC).", "r²SCAN+rVV10 single point with density of states (7 atoms, 64 k-points, 512-point k-mesh for the density of states): 20 s on 4 vCPUs (AMD EPYC).", "r²SCAN+rVV10+SOC single point with density of states (7 atoms, 64 k-points, 512-point k-mesh for the density of states): 20 s on 16 vCPUs (AMD EPYC).", "Together these used 55 vCPU-minutes."]}}